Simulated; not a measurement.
{"formula": "CsKZnH4", "space_group": "Cmcm", "property": "orbital make-up of the electronic states", "method": {"name": "r²SCAN, with Löwdin's projections of the states", "program": "our DFT code", "known_error": "In our tests on 61 crystals, our DFT code and VASP agreed within 0.05 eV on a centre and 1 point on a share nine times in ten, but another choice of orbitals often changes a share by 10 to 60% of itself, and typically moves a centre by 0.1 eV, or by 0.3 for an early metal's d and 0.7 for a metal's p."}, "notes": ["Our DFT code projects the states on free atoms' orbitals, made orthogonal by Löwdin's method, and our own script averages over energy, so counts and shares are approximate.", "A shell's centre is the mean energy of the middle 80% of its filled states, over all its element's atoms, and its marks are the means around their 10% and 90% points. Its count includes its share of the bonds, so a formally empty shell has one too.", "In our tests against measurement (in arXiv:1505.05245 and arXiv:2007.11150), r²SCAN put the d states of Zn and Cd 1.6 to 3.2 eV too high.", "The shares of the highest filled and the lowest empty state are means over any states that are degenerate with them. Those within 0.3 eV can differ, since a flatter band nearby can outweigh that state.", "The empty d shell of Cs isn't projected on, so the other atoms' shares take in part of that weight.", "These states are calculated without spin–orbit coupling, which would split Cs 5p.", "The remaining notes are on the crystal's structure and ground state.", "The gap in r²SCAN is typically 20 to 30% too narrow, by our tests."], "caution": "Some of these results are doubtful; see the notes after them.", "values": {"filled_shells": {"Cs 5p": {"electrons_per_atom": 6.0, "centre_eV": -7.6, "lower_mark_eV": -7.7, "upper_mark_eV": -7.3}, "K 3p": {"electrons_per_atom": 6.0, "centre_eV": -13.27, "lower_mark_eV": -13.4, "upper_mark_eV": -13.2}, "Zn 3d": {"electrons_per_atom": 10.0, "centre_eV": -4.92, "lower_mark_eV": -5.2, "upper_mark_eV": -4.2}, "H 1s": {"electrons_per_atom": 1.6, "centre_eV": -1.27, "lower_mark_eV": -4.7, "upper_mark_eV": -0.3}}, "shares_within_0.3_eV_of_the_valence_band_top_percent": {"H 1s": 84, "Zn 3d": 7, "the rest": 9}, "shares_within_0.3_eV_of_the_conduction_band_bottom_percent": {"H 1s": 9, "the rest": 91}, "shares_of_the_highest_filled_state_percent": {"H 1s": 85, "Zn 3d": 7, "the rest": 8}, "shares_of_the_lowest_empty_state_percent": {"H 1s": 10, "Zn 3d": 1, "the rest": 89}}, "structure": {"cell": {"a": 5.478, "b": 10.171, "c": 10.434}, "sites": [["Cs", "4a", 0, 0, 0], ["K", "4c", 0, 0.2904, 0.25], ["Zn", "4c", 0, 0.6226, 0.25], ["H", "8f", 0, 0.2852, 0.6197], ["H", "8g", 0.242, 0.5301, 0.25]], "relaxed_in": "r²SCAN", "starting_structure": "a calculated one from the Alexandria database"}, "ground_state": {"method": "r²SCAN", "program": "our DFT code", "energy_above_hull_meV_per_atom": 52, "magnetic_order": "none"}, "notes_on_the_results": {"notes": ["Energies are from the valence-band top, and states are counted down to −12 eV, or −17 for Cs 5p, K 3p and Zn 3d. A shell may have gaps between its marks, so its centre is a mean and needn't be a level. Weight in a distant band can pull a mark far out, and the centre too.", "The highest energy at which Cs 5p holds most of the states is −7.41 eV, and the next band begins 2.20 eV above that. The highest energy at which K 3p holds most of the states is −13.21 eV, and the next band begins 5.40 eV above that.", "The rest of the states lies in shells that aren't named, such as most elements' outer s, or in no orbital, as between the atoms. At the conduction-band bottom it is so large that the named shells are a poor description. Most metals' empty p shells aren't projected on, so their neighbours' counts and shares take in part of that weight."]}, "run_times": {"this_property": ["Our DFT code, r²SCAN single point with density of states (14 atoms, 75 k-points, 864-point k-mesh for the density of states): 24 s on 16 vCPUs (Intel Xeon)."]}}